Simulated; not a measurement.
{"formula": "Na8Si7O18", "space_group": "R-3m", "property": "band gap", "method": {"name": "HSE06, without phonons or spin–orbit coupling, but for the values that name the coupling", "program": "dft"}, "notes": ["Coordinates of k are in the reciprocal axes of the conventional cell.", "The remaining notes are on the crystal's structure and ground state.", "The measured crystal that matches it was made under high pressure, and may be only metastable at normal pressure."], "structure": {"cell": {"a": 9.896, "c": 12.995}, "sites": [["Na", "6c", 0, 0, 0.2349], ["Na", "9d", 0.5, 0, 0.5], ["Na", "9e", 0.5, 0, 0], ["Si", "3a", 0, 0, 0], ["Si", "18h", 0.1557, 0.8443, 0.5724], ["O", "18g", 0.2655, 0, 0.5], ["O", "18h", 0.0834, 0.9166, 0.0854], ["O", "18h", 0.1105, 0.8895, 0.6775]], "relaxed_in": "r²SCAN", "starting_structure": "a measured one from the Crystallography Open Database"}, "values": {"band_gap_eV": 6.5, "gap_type": "indirect", "valence_top_at": "zone-boundary point k = (0, 0.5, 1)", "conduction_bottom_at": "Γ", "least_direct_gap_eV": 6.65, "least_direct_gap_at": "Γ", "band_gap_with_spin_orbit_eV": 6.5}, "ground_state": {"method": "r²SCAN", "program": "dft", "energy_above_hull_meV_per_atom": 30, "band_gap_eV": 5.4, "magnetic_order": "none"}, "notes_on_the_results": {"notes": ["Spin–orbit coupling doesn't change the gap in r²SCAN on this structure, and so is taken not to change HSE06's."], "on_the_method": {"known_error": "In our tests on 19 crystals other than halides to which it gave over 6 eV, HSE06 missed the measured gap, mostly an edge of absorption, by 0.65 eV on average, and was usually too narrow."}}, "run_times": {"this_property": ["HSE06 single point with band energies (33 atoms, 3×3×3 k-mesh, bands at 3 k-points): 41 s on 16 vCPUs (AMD EPYC).", "r²SCAN+SOC single point with band energies (33 atoms, 32 k-points, with a search for the band edges over many further k-points): 21 s on 16 vCPUs (AMD EPYC).", "Together these used 17 vCPU-minutes.", "Of these, the runs added for a study of the band edges with spin–orbit coupling (methods run: r²SCAN+SOC) used 5.6 vCPU-minutes.", "A calculation may also rest on runs that weren't added for it."]}}